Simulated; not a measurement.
{"formula": "HfPd7Ge2", "space_group": "I4/mmm", "property": "electric field gradients and quadrupole couplings", "method": {"name": "r²SCAN", "program": "our DFT code", "known_error": "In our tests on 74 crystals, 83 quadrupole couplings of various elements lay typically 10% from the measured ones, and within 25% four times in five, though small ones can be far off."}, "notes": ["The gradients are for atoms at rest. Vzz is the tensor's principal value of largest size. A coupling is the size of eQVzz/h, for the isotope's tabulated quadrupole moment Q (Stone, IAEA, INDC(NDS)-0833, 2021). A site's number counts its element's sites in the structure's order.", "Spin–orbit coupling is left out, which can move the gradients at and beside Hf. In our tests it moved some heavy elements' by next to nothing, and Bi's in Bi₂Se₃ by over half."], "caution": "Some of these results are doubtful; see the notes after them.", "values": {"sites": {"Hf": {"Vzz_1e21_V_per_m2": -3.16, "asymmetry": 0.0, "isotope": "177Hf", "quadrupole_coupling_size_MHz": 257, "highest_NQR_line_MHz": 55.1}, "Pd1": {"Vzz_1e21_V_per_m2": -9.68, "asymmetry": 0.0, "isotope": "105Pd", "quadrupole_coupling_size_MHz": 154, "highest_NQR_line_MHz": 46.3}, "Pd2": {"Vzz_1e21_V_per_m2": 1.48, "asymmetry": 0.0, "isotope": "105Pd", "quadrupole_coupling_size_MHz": 23.6, "highest_NQR_line_MHz": 7.09}, "Pd3": {"Vzz_1e21_V_per_m2": -3.84, "asymmetry": 0.18, "isotope": "105Pd", "quadrupole_coupling_size_MHz": 61.3, "highest_NQR_line_MHz": 18.3}, "Ge": {"Vzz_1e21_V_per_m2": -0.66, "asymmetry": 0.0, "Vzz_axis": "along c", "isotope": "73Ge", "quadrupole_coupling_size_MHz": 3.14, "highest_NQR_line_MHz": 0.523}}}, "structure": {"cell": {"a": 4.01, "c": 20.079}, "sites": [["Hf", "2a", 0, 0, 0], ["Pd", "2b", 0, 0, 0.5], ["Pd", "4d", 0, 0.5, 0.25], ["Pd", "8g", 0, 0.5, 0.099], ["Ge", "4e", 0, 0, 0.3262]], "relaxed_in": "r²SCAN", "starting_structure": "a calculated one from the Alexandria database"}, "ground_state": {"method": "r²SCAN", "program": "our DFT code", "energy_above_hull_meV_per_atom": 31, "magnetic_order": "none"}, "notes_on_the_results": {"notes": ["By Löwdin's projections, Ge's p orbital along the axis of Vzz holds 0.97 electrons, and the two across it 0.95 each on average. These counts move charge from anions to cations, so they compare only between sites with like neighbours, and to about 0.03 electron. In our tests an imbalance of under 0.2 electron followed the gradient poorly.", "The gradient at Pd1, Pd2 and Pd3 is what is left of large parts that cancel. In our repeats of gradients over 0.3 × 10²¹ V/m² that passed our other checks, our DFT code's and VASP's sizes differed by over a quarter at 3 of 36 sites of Pd and 12 of 55 of Pt.", "At Hf, Pd1, Pd2 and Pd3, a coarser mesh of k-points may change the gradient by up to a quarter, or by 0.04 × 10²¹ V/m² where it is small."]}, "run_times": {"this_property": ["Our DFT code, r²SCAN single point with electric field gradients (10 atoms, 2,700 k-points): 20 s on 16 vCPUs (AMD EPYC).", "Our DFT code, r²SCAN single point with electric field gradients (10 atoms, 1,152 k-points): 37 s on 4 vCPUs (AMD EPYC).", "Our DFT code, r²SCAN single point (10 atoms, 576 k-points): 27 s on 4 vCPUs (AMD EPYC).", "Together these used 9.6 vCPU-minutes."]}}